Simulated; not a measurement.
{"fragment": "C", "formula": "C", "face": "Ru(10-15)", "about": "Part of a network of reactions for the thermal atomic layer deposition of Ru on itself. The slab was cut from the crystal at rev-vdW-DF2's lattice (a = 2.711, c = 4.276 Å), and is 7.2 Å thick, with its lowest 50% of atoms held. It has narrow (0001) terraces, between steps of both close-packed sorts. In rev-vdW-DF2's tests of this slab with Cl, CO and an adatom, a finer k-mesh than the energies' moved an energy of adsorption by up to 0.01 eV (0.6%), a wider cell (where the site was the same) by 0.01 eV (0.6%), and more held layers by 0.13 eV (7.0%), where the percentages are of those energies' mean size.", "method": "Plane-wave PAW DFT. rev-vdW-DF2 made the structures and vibrations, from starts that learned potentials proposed, and r²SCAN+rVV10, optB88-vdW and RPBE are single points on those structures. optB88-vdW is close kin to rev-vdW-DF2, so their agreement shows little, and RPBE has no dispersion, so it binds large fragments too weakly. A star marks what is adsorbed. Each fragment is alone in its cell on a clean face, where a film that grows is crowded and rough. Energies are electronic, with no zero-point energy unless they say so. The slab is Ru80, with its lowest 40 atoms held, in a cell of 1.35 nm² by 20 Å, with a dipole correction. Its k-mesh is 2×2 shifted for structures and 3×3 for energies, which are extrapolated from a Gaussian smearing of 0.2 eV. Each energy had a search for lower electronic states. rev-vdW-DF2's also tested for a magnet, and the other methods have spin only where it found one. Free molecules and solids were relaxed in rev-vdW-DF2 too, in cells and meshes of their own, and each method has one cutoff for them and the slab. Atoms count as bonded within 1.22 times the sum of their covalent radii plus 0.1 Å, and hollows of different stacking aren't told apart. Wavenumbers are with the slab held still, so by the reduced mass the stretch of a bond to one of its atoms is too low, by up to about half where that atom is much the lighter.", "search": "The learned potential PET-MAD relaxed 32 starts, which were made by docking it at random sites. Another learned potential relaxed 48 more starts. DFT relaxed 2 of the proposed structures.", "known_errors": ["Against 9 binding energies of H, O and small molecules on Ru, Rh and Ir, derived from measurements, the mean absolute error was 0.33 eV (29% of the mean size) in rev-vdW-DF2, 0.49 (43%) in r²SCAN+rVV10, 0.33 (29%) in optB88-vdW and 0.29 (25%) in RPBE. In rev-vdW-DF2, all of them were too strong. RPBE's error is mostly that of NH₃ and two alkanes, which it binds too weakly or not at all. In rev-vdW-DF2, 7 differences between them of over 0.2 eV (0.61 on average) were 25% off, and 100% had the right sign. So rev-vdW-DF2 missed our pass mark (0.2 eV and 25%, with differences under 50% off and 85% right in sign). Trends between faces are barely tested. No measured case had a halogen, a precursor or a large ligand, or was on Mo or a compound.", "A random 75 early fragments were searched again, about three times as hard and from another seed. In rev-vdW-DF2 that found a state over 0.1 eV lower (3% of a mean formation energy) in 6 of them, by at most 0.8 eV. The larger ones among them had had about 50 to 65 starts on PET-MAD, where later ones have 112."], "formation_energy_eV": {"reaction": "CH4(g) → C* + 2 H2(g)", "rev-vdW-DF2": 1.03, "r²SCAN+rVV10": 1.09, "optB88-vdW": 1.15, "RPBE": 1.41, "range": "0.38 eV, 32% of their mean size (0.12 eV without RPBE)", "signs": "agree"}, "in_rev-vdW-DF2": {"bonded": "C to 5 Ru", "bonds_to_the_slab_Å": {"C1–Ru(s)": [1.99, 2.0, 2.05, 2.06, 2.48]}, "bader_charge_e": -0.73, "work_function_eV": {"clean": 4.87, "with_it": 4.93}, "d_band_centre_of_the_bonded_atoms_when_clean_eV": -1.53, "largest_move_of_a_slab_atom_Å": 0.09, "wavenumbers_cm-1": "336 469 511", "poses_and_their_eV_above_it_on_the_structures_mesh": [["C to 5 Ru", 0.0], ["C to 3 Ru", 0.15]], "structure_Å": "C1 0.00 0.00 -0.22; Ru(s) 1.33 0.14 -2.31; Ru(s) -1.06 1.27 -1.45; Ru(s) -0.76 -1.46 -1.44; Ru(s) 1.24 1.56 -0.08; Ru(s) 1.54 -1.26 -0.08"}, "run_times": ["a search for a fragment's poses with the learned potential PET-MAD (81 atoms): 53 s on 16 vCPUs (AMD EPYC).", "relaxations with a learned potential, and not DFT (81 atoms): 4 s on one shared H100.", "rev-vdW-DF2 relaxation of a slab, 3 runs (80 to 81 atoms): 45 to 55 s each on 16 vCPUs (AMD EPYC).", "rev-vdW-DF2 single point on a slab, with a search for lower electronic states, 3 runs (80 to 81 atoms): 34 to 352 s each on 16 vCPUs (AMD EPYC).", "r²SCAN+rVV10 single point on a slab, with a search for lower electronic states, 2 runs (80 to 81 atoms): 133 to 141 s each on 16 vCPUs (AMD EPYC).", "optB88-vdW single point on a slab, with a search for lower electronic states, 2 runs (80 to 81 atoms): 44 to 45 s each on 16 vCPUs (AMD EPYC).", "RPBE single point on a slab, with a search for lower electronic states, 2 runs (80 to 81 atoms): 31 to 38 s each on 16 vCPUs (AMD EPYC).", "rev-vdW-DF2 force constants of an adsorbate by finite differences in the DFT code (81 atoms): 96 s on 16 vCPUs (AMD EPYC)."]}